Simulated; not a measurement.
{"formula": "LiYPtGe", "space_group": "F-43m", "property": "effective masses", "method": {"name": "r²SCAN without spin–orbit coupling or phonons, as the bare bands' conductivity masses, averaged over each edge's carriers at 300 K", "program": "The DFT code and BoltzTraP2 26.3.1", "known_error": "In our tests against HSE06 with spin–orbit coupling, r²SCAN's mean masses were 8% off for the electrons of 12 semiconductors and 13% off for the holes of nine, which were mostly too light."}, "notes": ["The distance to the next band is the least at one k-point, among the states within 0.1 eV of the edge.", "Coordinates of k are in the reciprocal axes of the conventional cell.", "The remaining notes are on the crystal's structure and ground state.", "In an intermetallic compound, boride, carbide or silicide of a transition metal, the gap in r²SCAN can be too wide as well as too narrow."], "caution": "Some of these results are doubtful; see the notes after them.", "values": {"electron_mass_mₑ": 0.99, "electron_density_of_states_mass_mₑ": 0.96, "effective_density_of_conduction_states_at_300_K_per_cm3": 2.4e+19, "conduction_bottom_at": "Γ", "distance_to_the_next_conduction_band_eV": 0.92, "hole_mass_mₑ": 0.24, "hole_density_of_states_mass_mₑ": 1.6, "effective_density_of_valence_states_at_300_K_per_cm3": 5.2e+19, "valence_top_at": "near k = (0.21, 0.21, 0)", "distance_to_the_next_valence_band_eV": 0.25}, "structure": {"cell": {"a": 6.504}, "sites": [["Li", "4a", 0, 0, 0], ["Y", "4c", 0.25, 0.25, 0.25], ["Pt", "4b", 0.5, 0.5, 0.5], ["Ge", "4d", 0.75, 0.75, 0.75]], "relaxed_in": "r²SCAN", "starting_structure": "a calculated one from the Open Quantum Materials Database"}, "ground_state": {"method": "r²SCAN", "program": "dft", "energy_above_hull_meV_per_atom": 80, "magnetic_order": "none"}, "notes_on_the_results": {"notes": ["HSE06 puts the conduction bottom near k = (0.33, 0, 0), so the electrons' masses may differ from these."]}, "run_times": {"this_property": ["r²SCAN single point with band energies, 7 runs (4 atoms, 7×7×7 k-mesh): from 5 s (bands at 35 k-points) to 16 s (bands at 320 k-points) on 4 vCPUs (Intel Xeon), summing to 67 s.", "BoltzTraP2, band interpolation and Boltzmann transport (4 atoms, 4 bands, 593 irreducible k-points): 39 s on 4 vCPUs (AMD EPYC).", "Together these used 7.1 vCPU-minutes."]}}